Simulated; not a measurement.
{"formula": "TlLa2NpO8", "space_group": "P2/m", "property": "refractive index and optical absorption", "method": {"name": "r²SCAN by independent particles, moved to HSE06's gap, without excitons, local fields, phonons or spin–orbit coupling", "program": "dft", "known_error": "In our tests on 54 crystals with direct gaps over 1.2 eV, it missed the refractive index measured below the gap by 3% on average, while Abbe numbers were about a quarter too high, and absorption near the edge was often only half the measured."}, "notes": ["The onsets share the error of HSE06's gap. In our three tests on gaps that end in an empty f level, HSE06 without spin–orbit coupling lay 0 to 1.1 eV above the measured optical gap.", "Coordinates of k are in the reciprocal axes of the conventional cell.", "The remaining notes are on the crystal's structure and ground state.", "Where empty 5f levels set the gap, that in r²SCAN can be far narrower than a hybrid functional's, and we haven't tested it against measurement.", "With spin–orbit coupling a gap in r²SCAN is usually too narrow, so it needn't be nearer the real one than the gap without."], "caution": "Some of these results are doubtful; see the notes after them.", "structure": {"cell": {"a": 4.123, "b": 7.91, "c": 5.481, "beta": 97}, "sites": [["Tl", "1a", 0, 0, 0], ["La", "2l", 0.5, 0.256, 0.5], ["Np", "1b", 0, 0.5, 0], ["O", "2m", 0.3874, 0, 0.255], ["O", "2n", 0.4269, 0.5, 0.221], ["O", "4o", 0.0555, 0.2987, 0.7696]], "relaxed_in": "r²SCAN", "starting_structure": "a calculated one from the Alexandria database"}, "values": {"refractive_index_at_long_wavelengths": 2.27, "electronic_permittivity": 5.15, "refractive_index_at_589_nm": 2.4, "refractive_index_at_589_nm_by_polarisation": {"at 40° from c": 2.29, "along b": 2.38, "at 47° from a": 2.51}, "birefringence_at_long_wavelengths": 0.23, "birefringence_at_589_nm": 0.225, "abbe_number": 11, "onset_of_direct_absorption_at_1_per_μm_eV": 2.98, "onset_above_band_gap_eV": 0.38, "onset_of_direct_absorption_at_10_per_μm_eV": 3.06, "direct_absorption_at_589_nm_per_μm": 0, "efficiency_of_an_ideal_solar_cell_0.5_μm_thick_by_direct_absorption_percent": 4.5}, "ground_state": {"method": "r²SCAN", "program": "dft", "energy_above_hull_meV_per_atom": 61, "magnetic_order": "none"}, "notes_on_the_results": {"notes": ["Every transition is moved up by 1.42 eV, which makes the least direct gap 2.88 eV, as in HSE06. The band gap in HSE06 is 2.60 eV, and without phonons nothing is absorbed between the two.", "The transition across r²SCAN's least direct gap, at a point near k = (0.5, 0.29, −0.5), is forbidden or nearly so: its Kane energy 2|p|²/m is under 0.01 eV. No transition at that point up to 3.0 eV higher has a mean Kane energy of 1 eV.", "Some polarisation reaches 1 per μm at 2.96 eV, and at 3.13 eV all of them do, a spread of 0.16 eV. The first polarisation lies along a and the last perpendicular to the ab plane, 88° apart.", "Up to 10 eV, the mean ε₂, smoothed by 0.1 eV, has peaks of 2.1 at 3.2 eV, 4.6 at 4.0 eV, 4.0 at 5.0 eV and 4.9 at 7.7 eV.", "Sunlight (AM1.5G) offers 5.0 mA/cm² above the band gap of 2.60 eV, of which a film 500 nm thick on a mirror, with no reflection at its front, absorbs 2.1 by direct transitions. With only the radiative loss of a perfect absorber with that gap, a film's efficiency would be 4.5%.", "With an empty 5f shell, the real absorption can begin far under HSE06's gap. UO₃'s begins about 1 eV under it (Wei et al., Chem. Sci. 16, 6744, 2025), and uranyl salts absorb from 2.5 eV (Skrodzki et al., Sci. Rep. 8, 11629, 2018), though our HSE06 gives UO₂F₂ a gap of 5.0 eV. If p, d or f levels of Tl and Np form a band edge, spin–orbit coupling mixes them, which can brighten a weak or forbidden transition, though not one that parity forbids, and can shrink the spread between polarisations. r²SCAN misplaces the f levels of La and Np, so the transitions from or to them are unreliable.", "Spin–orbit coupling, which is left out, narrows the least direct gap by 0.28 eV, and may move the onsets by as much. The Abbe number would be lower, with the edge so near to blue light."]}, "run_times": {"this_property": ["HSE06 single point with band energies (12 atoms, 80 k-points, bands at 8 k-points): 4.1 min on 16 vCPUs (Intel Xeon).", "r²SCAN single point with independent-particle optics, 2 runs (12 atoms, 108 k-points): 51 s (1 k-point for the optics, 53 empty bands) and 8.7 min (74 empty bands, k·p interpolation between the k-points) on 4 vCPUs (Intel Xeon).", "Together these used 1.7 vCPU-hours."]}}